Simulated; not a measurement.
{"formula": "MgTeO4", "space_group": "P2/c", "property": "point defect", "of": {"defect": "Mg on Te's site"}, "method": {"name": "DD-RSH-CAM supercell at one k-point, with the atoms held where r²SCAN left them after a search in PBEsol, and corrected for its size", "program": "VASP 6.6.1, with our DFT code for the band gap and the permittivities, and pydefect 0.10.1 for the correction"}, "notes": ["Charges from +2 to −4 were calculated, in a supercell of 96 atoms whose images lie 10.9 Å apart. There, at one mean-value k-point, away from Γ, VASP relaxed 31 defect structures with PBEsol, and then, with r²SCAN, the best at each charge that the defect held. A relaxation stops, often at its first step in the second functional, once it is predicted to gain under 4 meV more in the first or 8 meV in the second, and that gain is counted. One that runs out of steps may have up to 50 meV left. The size correction (after Kumagai and Oba) uses a static permittivity of 8.5 to 11.0 by axis.", "VASP then ran DD-RSH-CAM on seven of the defect's structures and on the perfect cell, with the atoms held. Those are the states that were stable in r²SCAN or might become so, and the hybrid hasn't tested any other charge. The valence-band top is the perfect cell's highest level, moved by r²SCAN's step from its k-point to the true top, and the gap of 5.3 eV is DD-RSH-CAM's by our DFT code. These values leave out spin–orbit coupling, which hardly changes the ground state's gap. DD-RSH-CAM's share of exact exchange falls from 100% at short range to 28% at long range, which is the inverse of the crystal's electronic permittivity, and is half way between at 0.3 Å.", "The remaining notes are on the crystal's structure and ground state.", "The gap in r²SCAN is typically 20 to 30% too narrow, by our tests."], "caution": "Some of these results are doubtful; see the notes after them.", "values": {"stable_charges": null, "transition_levels": null}, "structure": {"cell": {"a": 4.689, "b": 5.599, "c": 5.038, "beta": 93.11}, "sites": [["Mg", "2e", 0, 0.1525, 0.25], ["Te", "2f", 0.5, 0.6662, 0.25], ["O", "4g", 0.24, 0.1229, 0.5949], ["O", "4g", 0.2818, 0.395, 0.0665]], "relaxed_in": "r²SCAN", "starting_structure": "a calculated one from the Materials Project"}, "ground_state": {"method": "r²SCAN", "program": "our DFT code", "energy_above_hull_meV_per_atom": 0, "magnetic_order": "none"}, "notes_on_the_results": {"notes": ["Its levels in DD-RSH-CAM aren't settled, since not every run finished soundly.", "Counting from the valence-band top, the study from r²SCAN's energies, in HSE06's gap of 3.6 eV, has (+1/0) at 1.11 eV; (0/−1) at 1.49 eV; (−1/−2) at 2.19 eV. That puts (+1/0) 2.50 eV, (0/−1) 2.13 eV and (−1/−2) 1.42 eV below HSE06's conduction-band bottom. Not all of that study's levels are settled.", "These further numbers aren't settled. By DD-RSH-CAM's own states, at +1, 0, −1, −2, −3 and −4, (+1/0) lies 1.72 eV above the valence-band top, (0/−1) lies 2.29 eV above the valence-band top and (−1/−2) lies 2.37 eV below the conduction-band bottom."], "on_the_method": {"known_error": "This sort of defect wasn't checked systematically, but donors' levels deeper than 0.1 eV were 0.4 eV from measured ones on average, and anion vacancies' 0.2 eV."}}, "run_times": {"this_property": ["Our DFT code, r²SCAN DFPT permittivity and Born charges with their ground state (12 atoms, 108 k-points, further k-points of its own for the field's response): 20 s on 4 vCPUs (AMD EPYC 9R45).", "Our DFT code, RPA@r²SCAN dielectric matrix at one q-point with its ground state (12 atoms, 4 k-points, 1,185 empty bands, 150 eV screening cutoff): 18 s on 16 vCPUs (Intel Xeon).", "Our DFT code, DD-RSH-CAM single point (12 atoms, 72 k-points): 37 s on 16 vCPUs (AMD EPYC).", "Our DFT code, DD-RSH-CAM's screened stand-in single point with band energies (12 atoms, 72 k-points, bands at 1 k-point): 34 s on 16 vCPUs (Intel Xeon).", "Our DFT code, r²SCAN single point (12 atoms, 72 k-points): 8 s on 4 vCPUs (Intel Xeon Platinum 8488C).", "Our DFT code, HSE06 single point with band energies (12 atoms, 72 k-points, bands at 1 k-point): 50 s on 16 vCPUs (Intel Xeon).", "Our DFT code, r²SCAN single point with band energies (12 atoms, 160 k-points, bands at 4 k-points): 12 s on 4 vCPUs (Intel Xeon).", "Our DFT code, r²SCAN DFPT Γ-point phonons, permittivity and Born charges with their ground state (12 atoms, 108 k-points, further k-points of its own for the field's response): 76 s on 4 vCPUs (AMD EPYC).", "pydefect, finite-size charge corrections, 36 runs: 1 to 4 s each on 4 vCPUs, summing to 93 s.", "Its runs, timed or not, include those on the perfect crystal, and the semilocal search for the defect's structures."]}}